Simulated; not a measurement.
{"formula": "KSn4(PO4)3", "space_group": "R3c", "property": "Pockels effect", "method": {"name": "r²SCAN perturbation theory for χ⁽²⁾, the Raman tensors, the Born charges and the vibrations at Γ, in a clamped cell at 0 K and at low optical frequency", "program": "The DFT code, with our own scripts for combining those by Veithen, Gonze and Ghosez's formula", "known_error": "In our tests on ten bulk crystals with gaps over 1.5 eV in r²SCAN, a main entry was typically 16% from the measured one and 0.6 to 1.3 times it, but three or four times off against films of AlN and GaN, and other entries were rougher."}, "notes": ["r is in Voigt's notation, with x along a and z along c. Symmetry gives the entries that aren't listed, and all change sign in the inverted crystal.", "Each largest value is over all polarisations of the light and directions of the field. The field's sense, which isn't given, is the one that makes r positive, and its parts' signs follow that.", "A field E changes the refractive index n by −n³rE/2.", "Where a cation has a lone pair, as Pb, Bi and Sn can, r²SCAN can greatly overstate the polar distortion, as it did in PbTiO₃ and Sn₂P₂S₆.", "The values leave out spin–orbit coupling.", "The remaining notes are on the crystal's structure and ground state.", "The gap in r²SCAN is typically 20 to 30% too narrow, by our tests."], "caution": "Some of these results are doubtful; see the notes after them.", "structure": {"cell": {"a": 9.829, "c": 24.57}, "sites": [["K", "6a", 0, 0, -0.0007], ["Sn", "6a", 0, 0, 0.1492], ["Sn", "18b", 0.1593, 0.409, 0.453], ["P", "18b", 0.005, 0.4703, 0.2494], ["O", "18b", 0.0114, 0.4681, 0.6932], ["O", "18b", 0.0381, 0.2504, 0.9137], ["O", "18b", 0.1119, 0.3712, 0.1266], ["O", "18b", 0.1673, 0.4907, 0.2634]], "relaxed_in": "r²SCAN", "starting_structure": "a measured one from the Crystallography Open Database"}, "values": {"largest_r_pm_per_V": 1.49, "largest_n3r_pm_per_V": 8.92, "largest_n3r_over_the_permittivity_along_the_field_pm_per_V": 1.28, "of_the_largest_r": {"light_polarised": "at θ = 76° from z and φ = 30° from x", "field": "at θ = 20° from z and φ = 30° from x", "electrons_part_pm_per_V": 0.48, "ions_part_pm_per_V": 1.01, "clamped_permittivity_along_the_field": 6.97, "vibrations_that_give_most": [{"frequency_cm-1": 300, "part_pm_per_V": -0.62, "kinetic_energy": "63% on O, 21% on Sn and 16% on P"}, {"frequency_cm-1": 312, "part_pm_per_V": 0.51, "kinetic_energy": "83% on O and 15% on Sn"}, {"frequency_cm-1": 23, "part_pm_per_V": 0.5, "kinetic_energy": "70% on Sn and 21% on O"}]}, "r_pm_per_V": {"r13": 1.48, "r51": 0.95, "r33": 0.18, "r22": -0.07}, "electrons_parts_pm_per_V": {"r13": 0.47, "r51": 0.48, "r33": -0.1, "r22": 0.01}, "ions_parts_pm_per_V": {"r13": 1.01, "r51": 0.48, "r33": 0.29, "r22": -0.08}, "refractive_indices_for_light_polarised": {"across c": 1.816, "along c": 1.805}}, "ground_state": {"method": "r²SCAN", "program": "dft", "energy_above_hull_meV_per_atom": 0, "magnetic_order": "none"}, "notes_on_the_results": {"notes": ["The electrons' response keeps r²SCAN's own gap, which is about 4.1 eV on its k-mesh, though a mesh can miss the band edges. The cell is clamped, as above its acoustic resonances, so the part that a piezoelectric strain adds is left out.", "With the force constants stiffer by an assumed error of 0.06 eV/Å², the largest r would be about 1.27 pm/V. With them as much softer, it could change far more.", "The product n³r is largest for about the same light and field as r.", "The ratio of n³r to the clamped permittivity along the field is largest for about the same light and field as r."]}, "run_times": {"this_property": ["r²SCAN DFPT Raman tensors and χ⁽²⁾ with their ground state (40 atoms, 2×2×2 k-mesh, further k-points of its own for the field's response): 4.8 min on 16 vCPUs (Intel Xeon).", "r²SCAN DFPT Γ-point phonons, permittivity and Born charges with their ground state (40 atoms, 16 k-points, further k-points of its own for the field's response): 5.3 min on 16 vCPUs (Intel Xeon).", "Together these used 2.7 vCPU-hours."]}}